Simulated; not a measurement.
{"formula": "Ta0.733Nb0.267N", "space_group": "P-6m2", "property": "random alloy", "of": {"alloy": "Ta1-xNbxN", "x": 0.267}, "method": {"name": "r²SCAN on a special quasirandom cell of 60 atoms, at 0 K and without the entropy of mixing", "program": "The DFT code, and icet 4.0 for the arrangement", "known_error": "We have no test on such alloys, and in our tests on eight alloys of two metals, the mixing energy missed the measured or fitted one by 17 meV per atom on average, and by 48 in Cu–Au."}, "notes": ["Neither end member was found to have moments, and the cell was calculated without spin.", "The distances are means over each shared site's 6 nearest atoms.", "The formation energy is relative to bcc Nb, bcc Ta and N₂ molecules.", "Our list of phases has no other structure of this formula, so none was compared."], "values": {"mixing_energy_meV_per_atom": -2.2, "interaction_parameter_eV_per_shared_site": -0.023, "formation_energy_eV_per_atom": -1.338, "density_g_per_cm3": 13.19, "volume_Å3_per_atom": 10.79, "volume_above_vegards_law_percent": 0.0, "mean_nearest_neighbour_distances_Å": {"Ta–N": 2.22, "Nb–N": 2.24}}, "structure": {"cell": {"a": 2.941, "c": 2.883}, "sites": [[{"Ta": 0.733, "Nb": 0.267}, "1a", 0, 0, 0], ["N", "1d", "1/3", "2/3", 0.5]], "relaxed_in": "r²SCAN", "starting_structure": "one between the relaxed TaN and NbN, both begun in the structure of TaN, which is a measured one from the Crystallography Open Database"}, "ground_state": {"method": "r²SCAN", "program": "dft", "energy_above_hull_meV_per_atom": 21}, "notes_on_the_results": {"notes": ["Among measured and predicted phases the hull is of Ta2NbN3 (P-62m) and TaN (P-62m), and lies 23 meV per atom below the end members in this structure, from which the mixing energy is taken.", "The mixing energy takes the end members on the cell's own k-points, and would be −2.2 meV per atom with them on their usual meshes. In our tests on small cells of metals, the k-points left errors of up to 4 meV per atom in the mixing energy.", "The structure is the supercell's average, in TaN's symmetry, and the atoms lie up to 0.03 Å from its sites. A learned potential took the relaxation's first steps, and DFT finished it."]}, "run_times": {"this_property": ["r²SCAN single point, 10 runs (2 atoms): from 4 s (8×8×8 k-mesh, spin-polarised) to 28 s (4,500 k-points) on 4 vCPUs, summing to 96 s.", "r²SCAN single point (60 atoms, 150 k-points): 2.8 min on 16 vCPUs (AMD EPYC).", "r²SCAN relaxation, 4 runs (2 atoms): from 10 s (17×17×17 k-mesh, 5 steps) to 17 s (23×23×23 k-mesh, 4 steps) on 4 vCPUs, summing to 52 s.", "r²SCAN relaxation (60 atoms, 4×4×4 k-mesh, 4 steps): 86 s on 16 vCPUs (AMD EPYC).", "r²SCAN single point with band energies, 8 runs (2 atoms, 2,366 k-points): from 5 s (bands at 20 k-points) to 18 s (bands at 2,185 k-points) on 4 vCPUs, summing to 62 s.", "r²SCAN single point with density of states (2 atoms, 20×20×20 k-mesh): 13 s on 4 vCPUs (Intel Xeon).", "r²SCAN+SOC single point with density of states (2 atoms, 20×20×20 k-mesh): 7 s on 16 vCPUs (Intel Xeon).", "r²SCAN+SOC single point with band energies (2 atoms, 20×20×20 k-mesh, bands at 10 k-points): 13 s on 4 vCPUs (Intel Xeon).", "The learned potential PET-MAD, first guess at the structure, which DFT may not use (2 atoms): 12 s on 4 vCPUs (AMD EPYC).", "The learned potential PET-MAD, relaxations of the shaken end members, with the choice of their supercell, 2 runs: 31 s (60 atoms) and 38 s (130 atoms) on 4 vCPUs.", "HSE06 single point with band energies, 2 runs (2 atoms, 810 k-points, bands at 5 k-points): 22 to 23 s each on 16 vCPUs (AMD EPYC).", "icet and the learned potential PET-MAD, search for a special quasirandom structure, and its relaxation to start DFT from (60 atoms): 22 s on 4 vCPUs (AMD EPYC).", "Together these used 1.7 vCPU-hours.", "Of these, the runs added for a random alloy's supercell (methods run: r²SCAN, a learned potential, HSE06) used 1.7 vCPU-hours.", "A calculation may also rest on runs that weren't added for it.", "Its runs, timed or not, include those on its pure end members."]}}